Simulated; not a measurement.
{"formula": "AlTaO4", "space_group": "Pbcn", "property": "point defect", "of": {"defect": "Ni on Ta's site"}, "method": {"name": "r²SCAN supercell at one k-point, searched from several starting structures in PBEsol, corrected for its size, and set against HSE06's band edges", "program": "VASP 6.6.1, with our DFT code for the band edges and the permittivity, and pydefect 0.10.1 for the correction", "known_error": "Twenty-nine levels of Ti to Cu, nearly all in tetrahedral semiconductors, were 0.2 eV from measured ones on average, but both in gaps of over 3.5 eV were 0.8 too high; formation energies were 0.5 eV off for Schottky and Frenkel pairs, nearly all in halides, and a like calculation of neutral oxygen vacancies was 0.8 eV off."}, "notes": ["Charges from +3 to −4 were calculated, in a supercell of 96 atoms whose images lie 9.5 Å apart. There, at one mean-value k-point, away from Γ, VASP relaxed 34 defect structures with PBEsol, and then, with r²SCAN, the best at each charge that the defect held. A relaxation stops, often at its first step in the second functional, once it is predicted to gain under 4 meV more in the first or 8 meV in the second, and that gain is counted. One that runs out of steps may have up to 50 meV left. The size correction (after Kumagai and Oba) uses a static permittivity of 17 to 46 by axis.", "Only the nearest neighbours are listed, so longer bonds may be left out. In such a compound of Ta, HSE06's gap may be too wide as well as too narrow, and the levels' depths err with it. The edges' error also passes into the formation energies of charged states, and of those with a shallow or localised carrier.", "The remaining notes are on the crystal's structure and ground state.", "In a wide-gap oxide of Ti, V, Nb, Ta, Mo or W, the gap in r²SCAN is typically 0 to 15% below the measured edge of absorption, by our tests."], "caution": "Some of these results are doubtful; see the notes after them.", "values": {"host_band_gap_eV": 4.96, "stable_charges": [1, -1, -2, -3], "further_charges_may_be_stable": true, "transition_levels": [{"charges": "+1/-1", "above_valence_band_eV": 1.19, "below_conduction_band_eV": 3.76}, {"charges": "-1/-2", "above_valence_band_eV": 1.73, "below_conduction_band_eV": 3.23}, {"charges": "-2/-3", "above_valence_band_eV": 2.32, "below_conduction_band_eV": 2.64}], "formation_energy_with_fermi_level_at_valence_band_top_eV": {"+1": 3.05, "0": 4.25, "-1": 5.44, "-2": 7.17, "-3": 9.49}, "formation_energy_with_fermi_level_in_mid_gap_eV": 2.05, "growth_for_these_energies": {"favours_the_defect": "most", "chemical_potentials_from_elements_at_0_K_eV": {"Ni": -1.25, "Ta": -8.2}, "in_equilibrium_with": ["O₂ gas at 1000 K and 1 bar", "solid NiAl₂O₄ from OQMD", "solid NiTa₂O₆ from the Materials Project"]}, "unpaired_electrons": {"+1": 2, "-1": 0, "-2": 3, "-3": 2}, "capture_of_a_carrier": {"charge_before": -2, "captures": "electron", "zero_phonon_line_eV": 2.64, "relaxation_energy_eV": 0.81, "mean_phonon_energy_meV": 84, "huang_rhys_factor": 9.7, "classical_barrier_to_nonradiative_capture_eV": 1.02, "emission_peak_if_radiative_eV": 1.82, "emission_width_at_300_K_eV": 0.64}}, "structure": {"cell": {"a": 4.473, "b": 11.286, "c": 4.759}, "sites": [["Al", "4c", 0, 0.0651, 0.25], ["Ta", "4c", 0, 0.3319, 0.25], ["O", "8d", 0.2261, 0.1873, 0.081], ["O", "8d", 0.2329, 0.0573, 0.5771]], "relaxed_in": "r²SCAN", "starting_structure": "a measured one from the Crystallography Open Database"}, "ground_state": {"method": "r²SCAN", "program": "our DFT code", "energy_above_hull_meV_per_atom": 0, "magnetic_order": "none"}, "notes_on_the_results": {"notes": ["Aligned by the mean electrostatic potential, HSE06's valence-band top lies 0.79 eV below r²SCAN's, and its conduction-band bottom 0.28 eV above r²SCAN's, whose gap is 3.88 eV with the supercell's settings. These values leave out spin–orbit coupling, which narrows the ground state's gap by 0.02 eV. Unless it is said below, a deep level stays put while those edges move, so its depth changes by that edge's shift.", "The level (+1/−1) takes more than one electron at once, but there the charge 0 lies 0.01 eV higher, so near that a negative U isn't shown.", "At a charge of −3, with two unpaired electrons and 86% of the atoms' spin on one Ni, it has 6 O at 2.00 to 2.17 Å, where Ta had 6 O at 1.91 to 2.08 Å. At a charge of −2, with three unpaired electrons and 68% of the atoms' spin on one Ni, it has 6 O at 1.91 to 2.14 Å, where Ta had 6 O at 1.91 to 2.08 Å. At a charge of −1, it has 6 O at 1.92 to 1.97 Å, where Ta had 6 O at 1.91 to 2.08 Å. At a charge of +1, with two unpaired electrons and 69% of the atoms' spin on two O, it has 6 O at 1.88 to 1.95 Å, where Ta had 6 O at 1.91 to 2.08 Å. At a charge of +2, with three unpaired electrons and 59% of the atoms' spin on three O, it has 6 O at 1.88 to 1.93 Å, where Ta had 6 O at 1.91 to 2.08 Å.", "At a charge of −2 the defect can capture an electron from the conduction-band bottom, which frees 2.64 eV. The atoms then move, by 1.3 amu^½ Å in mass-weighted distance, and give 0.81 eV to phonons, so the emission peaks at 1.82 eV. Of that relaxation, 0.40 eV is the correction for the cell's size, mostly for the ions' polarisation beyond it. The motion and its forces are only those within the cell. By the forces that set off that motion, the phonons' mean energy is 84 meV, and so the Huang–Rhys factor is 9.7. That makes the band 0.62 eV wide at half its height in the cold, and 0.64 eV at 300 K. The two states' parabolas cross 1.0 eV up, which is the classical barrier to capture without light. Any error in HSE06's gap passes into these energies. Stiff modes rule the phonons' mean energy, so the Huang–Rhys factor is a lower bound. This isn't the light of a transition within Ni's own d or f shells, which wasn't calculated. The electron is taken from its band's edge, though by this method it first traps itself in this crystal, by 0.25 eV, which would lower the zero-phonon line by as much. In our tests in GaN, this method's emission peaks were 0.15 to 0.9 eV too low.", "Where Ni has a partly filled d or f shell, its levels are less sure, since r²SCAN misplaces such a shell. Not every starting structure settled in the search for a distortion that traps a hole at a charge of −1, so a lower state at a charge of 0 may have been missed.", "These further numbers aren't settled. At a charge of 0 the search for a trapped hole found one that is bound by 1.25 eV, but its level reached the gap's other edge, where this method can't follow it. The distortion that traps the hole costs 0.64 eV, so that its light would peak at 3.07 eV.", "At a charge of +2 the last hole lies on the host, is repelled by the defect, and is bound by less than the valence-band top moves from r²SCAN to HSE06, so that charge isn't counted. Whether a charge more positive than +1 is stable isn't known, since that turns on an energy that this method can't give.", "These numbers aren't settled, and are only for information. With the Fermi level at the valence-band top, the formation energy came out at 3.80 eV at a charge of +3 and 2.30 eV at +2. Counted from the valence-band top, the runs put the level (+2/+1) at 0.75 eV.", "O₂ is taken as no richer than at 1000 K and 1 bar, and all else is at 0 K. With the Fermi level less than 1.79 eV below the conduction-band bottom its energy is below zero, so it would form until it had pushed the Fermi level back."]}, "run_times": {"this_property": ["Our DFT code, r²SCAN single point (24 atoms, 40 k-points): 12 s on 4 vCPUs (Intel Xeon Platinum 8259CL).", "Our DFT code, HSE06 single point with band energies (24 atoms, 30 k-points, bands at 3 k-points): 61 s on 16 vCPUs (AMD EPYC).", "Our DFT code, r²SCAN single point with band energies (24 atoms, 108 k-points, bands at 4 k-points): 14 s on 4 vCPUs (AMD EPYC).", "Our DFT code, r²SCAN DFPT Γ-point phonons, permittivity and Born charges with their ground state (24 atoms, 40 k-points, further k-points of its own for the field's response): 39 s on 16 vCPUs (AMD EPYC).", "pydefect, finite-size charge corrections, 51 runs: 2 to 4 s each on 4 vCPUs, summing to 2.2 min.", "Its runs, timed or not, include those on the perfect crystal, and any on an element, but not those behind its hull of competing phases."]}}